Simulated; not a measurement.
{"formula": "K2PdP2S6", "space_group": "Pnma", "property": "band gap", "method": {"name": "HSE06, without phonons or spin–orbit coupling, but for the values that name the coupling", "program": "dft", "known_error": "In our tests on nine compounds of Pd, Pt or Ir without moments, none an oxide, fluoride or chloride, HSE06 missed the measured gap by 0.3 eV on average, either way."}, "structure": {"cell": {"a": 15.421, "b": 7.02, "c": 10.082}, "sites": [["K", "4c", 0.1212, 0.25, 0.4358], ["K", "4c", 0.1811, 0.25, 0.9185], ["Pd", "4a", 0, 0, 0], ["P", "4c", 0.3285, 0.25, 0.6546], ["P", "4c", 0.4435, 0.25, 0.7853], ["S", "4c", 0.4005, 0.25, 0.4739], ["S", "4c", 0.4093, 0.25, 0.9736], ["S", "8d", 0.009, 0.0076, 0.7673], ["S", "8d", 0.2371, 0.5088, 0.1726]], "relaxed_in": "r²SCAN+rVV10", "starting_structure": "a calculated one from the Materials Project"}, "values": {"band_gap_eV": 2.24, "gap_type": "direct", "valence_top_at": "Γ", "conduction_bottom_at": "Γ", "least_direct_gap_eV": 2.24, "band_gap_with_spin_orbit_eV": 2.24}, "ground_state": {"method": "r²SCAN+rVV10", "program": "dft", "energy_above_hull_meV_per_atom": 0, "band_gap_eV": 1.41, "magnetic_order": "none"}, "notes_on_the_results": {"notes": ["Spin–orbit coupling doesn't change the gap in r²SCAN on this structure, and so is taken not to change HSE06's."]}, "run_times": {"this_property": ["HSE06 single point with band energies (44 atoms, 6 k-points, bands at 7 k-points): 43 s on 32 vCPUs (AMD EPYC).", "r²SCAN single point (44 atoms, 12 k-points): 24 s on 4 vCPUs (AMD EPYC).", "r²SCAN single point (44 atoms, 36 k-points): 17 s on 16 vCPUs (AMD EPYC).", "r²SCAN single point with band energies, 2 runs (44 atoms, 12 k-points): 11 s (bands at 4 k-points) and 20 s (bands at 28 k-points) on 16 vCPUs (AMD EPYC).", "r²SCAN+SOC single point with band energies (44 atoms, 12 k-points, with a search for the band edges over many further k-points): 49 s on 16 vCPUs (AMD EPYC).", "Together these used 50 vCPU-minutes.", "Of these, the runs added for a study of the band edges with spin–orbit coupling (methods run: r²SCAN, r²SCAN+SOC) used 27 vCPU-minutes.", "A calculation may also rest on runs that weren't added for it."]}}